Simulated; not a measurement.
{"series": "Loss of X from BaX2 as a radical, in the gas", "what_changes": "the ligand X", "about": "These values are gathered from the members' own records, and the series may have further members that aren't given here. A pair of members is compared in the methods that have both. The methods disagree on it if two put it in opposite orders, each by more than any stated margin, and it's otherwise too close to tell if one is within that margin. Signs are counted likewise. A percentage is null where the mean size is within the margin. Agreement between methods doesn't show that they're right.", "quantities": [{"quantity": "the reaction's enthalpy at 298 K, in kJ/mol", "methods_and_checks": ["Single points, in Gaussian bases, on PBE0-D3(BJ) structures, with shared vibrational and spin–orbit terms. CCSD(T) is in a triple-zeta basis, with MP2's correction to quadruple zeta. A member may never have been made. The check that follows covers only the members that are marked as within it. On 36 measured main-group bond enthalpies (nearly all to H, halogens or alkyls, and none of them to Ga or In), ωB97M-V is off by a mean of 10 kJ/mol (3.1%), and passes the marks that were set beforehand."], "members": [{"member": "BaCp2 (X = Cp)", "ωB97M-V": 384.6, "PBE0-D3(BJ)": 365.5, "r²SCAN-D4": 362.2, "ωB97M(2)": 375.0, "CCSD(T)": 371.0}, {"member": "Ba(MeCp)2 (X = MeCp, methylcyclopentadienyl)", "ωB97M-V": 369.6, "PBE0-D3(BJ)": 349.8, "r²SCAN-D4": 344.5, "ωB97M(2)": 360.5, "CCSD(T)": 358.3}, {"member": "Ba(EtCp)2 (X = EtCp, ethylcyclopentadienyl)", "ωB97M-V": 381.8, "PBE0-D3(BJ)": 358.4, "r²SCAN-D4": 354.6, "ωB97M(2)": 372.0, "CCSD(T)": 368.2}, {"member": "Ba(iPrCp)2 (X = iPrCp, isopropylcyclopentadienyl)", "ωB97M-V": 384.9, "PBE0-D3(BJ)": 360.8, "r²SCAN-D4": 356.8, "ωB97M(2)": 374.2, "CCSD(T)": 370.1}, {"member": "Ba(allyl)2 (X = allyl, allyl)", "note": "The DFT code warned of allyl in CCSD(T) (reference not lowest), so that method's value is less sure.", "ωB97M-V": 248.1, "PBE0-D3(BJ)": 229.2, "r²SCAN-D4": 222.9, "ωB97M(2)": 234.1, "CCSD(T)": 229.5}, {"member": "BaH2 (X = H)", "ωB97M-V": 251.7, "PBE0-D3(BJ)": 231.2, "r²SCAN-D4": 239.8, "ωB97M(2)": 231.4, "CCSD(T)": 236.8}, {"member": "BaMe2 (X = Me)", "ωB97M-V": 206.8, "PBE0-D3(BJ)": 190.7, "r²SCAN-D4": 184.1, "ωB97M(2)": 190.2, "CCSD(T)": 189.8}, {"member": "BaEt2 (X = Et)", "ωB97M-V": 189.1, "PBE0-D3(BJ)": 173.0, "r²SCAN-D4": 166.9, "ωB97M(2)": 174.4, "CCSD(T)": 175.6}, {"member": "BaF2 (X = F)", "ωB97M-V": 592.6, "PBE0-D3(BJ)": 573.1, "r²SCAN-D4": 589.9, "ωB97M(2)": 574.2, "CCSD(T)": 574.3}, {"member": "BaCl2 (X = Cl)", "ωB97M-V": 496.0, "PBE0-D3(BJ)": 480.3, "r²SCAN-D4": 491.7, "ωB97M(2)": 475.1, "CCSD(T)": 473.4}, {"member": "BaI2 (X = I)", "ωB97M-V": 361.9, "PBE0-D3(BJ)": 357.8, "r²SCAN-D4": 364.7, "ωB97M(2)": 356.2, "CCSD(T)": 354.8}, {"member": "Ba(NMe2)2 (X = NMe2, dimethylamido)", "ωB97M-V": 263.6, "PBE0-D3(BJ)": 247.8, "r²SCAN-D4": 242.8, "ωB97M(2)": 252.1, "CCSD(T)": 254.6}, {"member": "Ba(NEtMe)2 (X = NEtMe, ethylmethylamido)", "ωB97M-V": 267.9, "PBE0-D3(BJ)": 250.1, "r²SCAN-D4": 245.5, "ωB97M(2)": 256.5, "CCSD(T)": 259.8}, {"member": "Ba(NEt2)2 (X = NEt2, diethylamido)", "ωB97M-V": 272.6, "PBE0-D3(BJ)": 253.5, "r²SCAN-D4": 250.4, "ωB97M(2)": 260.5, "CCSD(T)": 264.4}, {"member": "Ba(OH)2 (X = OH, hydroxo)", "ωB97M-V": 448.5, "PBE0-D3(BJ)": 425.6, "r²SCAN-D4": 434.6, "ωB97M(2)": 435.5, "CCSD(T)": 435.2}, {"member": "Ba(OMe)2 (X = OMe, methoxo)", "ωB97M-V": 386.5, "PBE0-D3(BJ)": 363.0, "r²SCAN-D4": 367.4, "ωB97M(2)": 376.3, "CCSD(T)": 380.7}, {"member": "Ba(OEt)2 (X = OEt, ethoxo)", "ωB97M-V": 387.7, "PBE0-D3(BJ)": 364.0, "r²SCAN-D4": 368.2, "ωB97M(2)": 378.5, "CCSD(T)": 384.1}, {"member": "Ba(OiPr)2 (X = OiPr, isopropoxo)", "ωB97M-V": 397.1, "PBE0-D3(BJ)": 372.9, "r²SCAN-D4": 376.6, "ωB97M(2)": 386.9, "CCSD(T)": 391.6}, {"member": "Ba(OtBu)2 (X = OtBu, tert-butoxo)", "ωB97M-V": 399.1, "PBE0-D3(BJ)": 374.0, "r²SCAN-D4": 377.3, "ωB97M(2)": 389.1, "CCSD(T)": 393.9}, {"member": "Ba(OAc)2 (X = OAc, acetato)", "note": "The DFT code warned of OAc in CCSD(T) (other roots, reference not lowest), so that method's value is less sure.", "ωB97M-V": 534.8, "PBE0-D3(BJ)": 497.7, "r²SCAN-D4": 484.9, "ωB97M(2)": 516.1, "CCSD(T)": 521.1}, {"member": "Ba(acac)2 (X = acac, acetylacetonato)", "ωB97M-V": 480.7, "PBE0-D3(BJ)": 462.6, "r²SCAN-D4": 462.2, "ωB97M(2)": 469.7, "CCSD(T)": 468.0}, {"member": "Ba(tfac)2 (X = tfac, trifluoroacetylacetonato)", "ωB97M-V": 496.0, "PBE0-D3(BJ)": 470.9, "r²SCAN-D4": 463.3, "ωB97M(2)": 500.5, "CCSD(T)": 489.9}, {"member": "Ba(hfac)2 (X = hfac, hexafluoroacetylacetonato)", "ωB97M-V": 479.9, "PBE0-D3(BJ)": 459.1, "r²SCAN-D4": 452.3, "ωB97M(2)": 485.6}, {"member": "Ba(thd)2 (X = thd, 2,2,6,6-tetramethyl-3,5-heptanedionato)", "ωB97M-V": 487.6, "PBE0-D3(BJ)": 468.3, "r²SCAN-D4": 466.3, "ωB97M(2)": 476.4}, {"member": "Ba(acnac)2 (X = acnac, 4-methylamino-3-penten-2-onato)", "ωB97M-V": 430.2, "PBE0-D3(BJ)": 407.7, "r²SCAN-D4": 406.7, "ωB97M(2)": 420.0, "CCSD(T)": 419.1}, {"member": "Ba(nacnac)2 (X = nacnac, N,N'-dimethyl-2,4-pentanediiminato)", "ωB97M-V": 375.1, "PBE0-D3(BJ)": 355.4, "r²SCAN-D4": 350.8, "ωB97M(2)": 365.9}, {"member": "Ba(Me-amd)2 (X = Me-amd, N,N'-dimethylacetamidinato)", "note": "The DFT code warned of Me-amd in CCSD(T) (reference not lowest), so that method's value is less sure.", "ωB97M-V": 381.7, "PBE0-D3(BJ)": 356.8, "r²SCAN-D4": 350.4, "ωB97M(2)": 372.8, "CCSD(T)": 374.2}, {"member": "Ba(iPr-fmd)2 (X = iPr-fmd, N,N'-diisopropylformamidinato)", "ωB97M-V": 414.3, "PBE0-D3(BJ)": 392.0, "r²SCAN-D4": 383.2, "ωB97M(2)": 403.4}, {"member": "Ba(iPr-amd)2 (X = iPr-amd, N,N'-diisopropylacetamidinato)", "ωB97M-V": 400.6, "PBE0-D3(BJ)": 375.1, "r²SCAN-D4": 366.5, "ωB97M(2)": 388.3}, {"member": "Ba(guan)2 (X = guan, N,N'-diisopropyl-2-dimethylamidoguanidinato)", "ωB97M-V": 393.6, "PBE0-D3(BJ)": 366.5, "r²SCAN-D4": 355.9, "ωB97M(2)": 378.8}, {"member": "Ba(triaz)2 (X = triaz, 1,3-diisopropyltriazenido)", "ωB97M-V": 402.1, "PBE0-D3(BJ)": 369.9, "r²SCAN-D4": 358.1, "ωB97M(2)": 388.7}, {"member": "Ba(dmae)2 (X = dmae, 2-dimethylaminoethoxo)", "ωB97M-V": 438.2, "PBE0-D3(BJ)": 401.6, "r²SCAN-D4": 390.6, "ωB97M(2)": 427.3, "CCSD(T)": 436.9}, {"member": "Ba(dmap)2 (X = dmap, 1-dimethylamino-2-propoxo)", "ωB97M-V": 442.8, "PBE0-D3(BJ)": 406.1, "r²SCAN-D4": 394.1, "ωB97M(2)": 431.5, "CCSD(T)": 441.6}, {"member": "Ba(dmamp)2 (X = dmamp, 1-dimethylamino-2-methyl-2-propoxo)", "ωB97M-V": 437.6, "PBE0-D3(BJ)": 400.7, "r²SCAN-D4": 387.3, "ωB97M(2)": 426.8}], "agreement": {"margin": 4.0, "all methods": {"on_each_member's_sign": {"agree": 34, "disagree": 0}, "on_each_pair's_order": {"agree": 497, "disagree": 25, "too_close_to_tell": 39}}, "PBE0-D3(BJ) against ωB97M-V": {"on_each_member's_sign": {"agree": 34, "disagree": 0}, "on_each_pair's_order": {"agree": 522, "disagree": 3, "too_close_to_tell": 36}, "mean_difference": -22.8, "mean_absolute_difference_as_percent_of_the_mean_size": 5.8, "mean_absolute_difference_in_changes_between_members_as_percent_of_their_mean_size": 7.2}, "r²SCAN-D4 against ωB97M-V": {"on_each_member's_sign": {"agree": 34, "disagree": 0}, "on_each_pair's_order": {"agree": 504, "disagree": 18, "too_close_to_tell": 39}, "mean_difference": -25.6, "mean_absolute_difference_as_percent_of_the_mean_size": 6.6, "mean_absolute_difference_in_changes_between_members_as_percent_of_their_mean_size": 13.5}, "ωB97M(2) against ωB97M-V": {"on_each_member's_sign": {"agree": 34, "disagree": 0}, "on_each_pair's_order": {"agree": 530, "disagree": 2, "too_close_to_tell": 29}, "mean_difference": -11.2, "mean_absolute_difference_as_percent_of_the_mean_size": 3.0, "mean_absolute_difference_in_changes_between_members_as_percent_of_their_mean_size": 5.1}, "CCSD(T) against ωB97M-V": {"on_each_member's_sign": {"agree": 26, "disagree": 0}, "on_each_pair's_order": {"agree": 308, "disagree": 1, "too_close_to_tell": 16}, "mean_difference": -10.7, "mean_absolute_difference_as_percent_of_the_mean_size": 2.8, "mean_absolute_difference_in_changes_between_members_as_percent_of_their_mean_size": 5.5}}}, {"quantity": "the length of the bond that breaks, in Å", "methods_and_checks": ["Relaxed in PBE0-D3(BJ), in the DFT code. On 33 measured gas-phase bond lengths, PBE0-D3(BJ) is off by a mean of 0.009 Å (0.5%), and passes the marks that were set beforehand."], "members": [{"member": "BaH2 (X = H)", "PBE0-D3(BJ)": 2.258}, {"member": "BaMe2 (X = Me)", "PBE0-D3(BJ)": 2.619}, {"member": "BaEt2 (X = Et)", "PBE0-D3(BJ)": 2.595}, {"member": "BaF2 (X = F)", "PBE0-D3(BJ)": 2.206}, {"member": "BaCl2 (X = Cl)", "PBE0-D3(BJ)": 2.717}, {"member": "BaI2 (X = I)", "PBE0-D3(BJ)": 3.11}, {"member": "Ba(NMe2)2 (X = NMe2, dimethylamido)", "PBE0-D3(BJ)": 2.384}, {"member": "Ba(NEtMe)2 (X = NEtMe, ethylmethylamido)", "PBE0-D3(BJ)": 2.411}, {"member": "Ba(NEt2)2 (X = NEt2, diethylamido)", "PBE0-D3(BJ)": 2.424}, {"member": "Ba(OH)2 (X = OH, hydroxo)", "PBE0-D3(BJ)": 2.255}, {"member": "Ba(OMe)2 (X = OMe, methoxo)", "PBE0-D3(BJ)": 2.253}, {"member": "Ba(OEt)2 (X = OEt, ethoxo)", "PBE0-D3(BJ)": 2.253}, {"member": "Ba(OiPr)2 (X = OiPr, isopropoxo)", "PBE0-D3(BJ)": 2.253}, {"member": "Ba(OtBu)2 (X = OtBu, tert-butoxo)", "PBE0-D3(BJ)": 2.252}]}]}